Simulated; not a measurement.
{"formula": "C10H20O2", "space_group": "P2_1", "property": "spin–orbit splittings at the band edges", "method": {"name": "r²SCAN with spin–orbit coupling", "program": "dft", "known_error": "In our tests on 11 semiconductors with no atom heavier than tellurium, r²SCAN's split-off energies were typically 5% under the measured ones (in Carrier and Wei, arXiv:cond-mat/0403409), while its gaps are usually too narrow, and its spin splittings have had only one test against measurement (Sakano et al., arXiv:1205.3005)."}, "notes": ["The bands, and so the gap, were made self-consistent with spin–orbit coupling, with no atom moved.", "Coordinates of k are in the reciprocal axes of the conventional cell.", "The remaining notes are on the crystal's structure and ground state.", "In a crystal of molecules, the gap in r²SCAN+rVV10 was typically 35 to 45% narrower than by G₀W₀ in our tests."], "values": {"r²SCAN_gap_without_the_coupling_eV": 6.11, "r²SCAN_gap_with_the_coupling_eV": 6.11, "valence_top_at": "near k = (0.5, 0.42, 0)", "conduction_bottom_at": "Γ", "valence_spin_splitting_meV": 2, "conduction_spin_splitting_meV": 0, "conduction_spin_splitting_coefficient_α_eV_Å": "under 0.05"}, "structure": {"cell": {"a": 9.061, "b": 6.037, "c": 9.828, "beta": 114.44}, "sites": [["C", "2a", 0.0145, 0, 0.1498], ["C", "2a", 0.1856, 0.0778, 0.2447], ["C", "2a", 0.1852, 0.8217, 0.5853], ["C", "2a", 0.1956, 0.3028, 0.3201], ["C", "2a", 0.2454, 0.1521, 0.7506], ["C", "2a", 0.2926, 0.1143, 0.1604], ["C", "2a", 0.3164, 0.9861, 0.6772], ["C", "2a", 0.3716, 0.3804, 0.3656], ["C", "2a", 0.4403, 0.2365, 0.274], ["C", "2a", 0.4673, 0.8741, 0.7943], ["H", "2a", 0.0147, 0.8377, 0.1009], ["H", "2a", 0.0484, 0.6161, 0.9414], ["H", "2a", 0.0578, 0.4859, 0.7852], ["H", "2a", 0.08, 0.9103, 0.5049], ["H", "2a", 0.1108, 0.4172, 0.2381], ["H", "2a", 0.1393, 0.2313, 0.6643], ["H", "2a", 0.1444, 0.7246, 0.6572], ["H", "2a", 0.161, 0.2949, 0.4142], ["H", "2a", 0.2049, 0.0652, 0.8271], ["H", "2a", 0.2264, 0.7068, 0.5225], ["H", "2a", 0.2287, 0.2213, 0.0634], ["H", "2a", 0.2458, 0.9543, 0.3326], ["H", "2a", 0.3247, 0.9611, 0.1197], ["H", "2a", 0.3555, 0.08, 0.6024], ["H", "2a", 0.3761, 0.5567, 0.3413], ["H", "2a", 0.384, 0.6026, 0.8546], ["H", "2a", 0.4333, 0.2714, 0.9263], ["H", "2a", 0.4445, 0.3597, 0.4854], ["H", "2a", 0.4502, 0.5041, 0.1378], ["H", "2a", 0.4771, 0.6121, 0.6525], ["O", "2a", 0.3564, 0.3232, 0.8268], ["O", "2a", 0.4252, 0.749, 0.897]], "relaxed_in": "r²SCAN+rVV10", "starting_structure": "a measured one from the Crystallography Open Database"}, "ground_state": {"method": "r²SCAN+rVV10", "program": "dft", "energy_above_hull_meV_per_atom": 84, "magnetic_order": "none"}, "notes_on_the_results": {"notes": ["Without the coupling, neither edge is a threefold level that lies clear of the other bands, so no split-off energy is given.", "Spins at the valence edge: the band's two branches lie 2.1 meV apart. The edge lies 0.087 Å⁻¹ from the zone-boundary point k = (0.5, 0.5, 0), where time reversal makes them meet, and 7.1 meV higher than the band there. That is more than the splitting, so the edge has been moved by something else, and no linear coefficient describes it.", "Spins at the conduction edge: the band's two branches lie within 1 meV of each other. Near Γ they have no splitting that is linear in k, or one with a coefficient under 0.05 eV Å.", "The remaining notes are on the crystal's structure and ground state.", "Its volume ends 6% smaller than in the measured structure from which it began. The calculation leaves out thermal and zero-point expansion."]}, "run_times": {"this_property": ["r²SCAN single point, 2 runs (64 atoms): 9 s (24 k-points) and 19 s (80 k-points) on 16 vCPUs (AMD EPYC).", "r²SCAN single point with band energies, 2 runs (64 atoms, 24 k-points): 16 s (bands at 22 k-points) and 24 s (bands at 62 k-points) on 16 vCPUs (AMD EPYC).", "r²SCAN+SOC single point with band energies (64 atoms, 24 k-points, with a search for the band edges over many further k-points): 87 s on 16 vCPUs (AMD EPYC).", "Together these used 41 vCPU-minutes."]}}